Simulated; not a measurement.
{"formula": "Fe2GaO2(BO3)", "space_group": "Pbam", "property": "electric field gradients and quadrupole couplings", "method": {"name": "r²SCAN+U (U = 2.5 eV on Fe)", "program": "dft", "known_error": "In our tests on 74 crystals, none a known magnet or with a U, 83 quadrupole couplings lay typically 10% from the measured ones, but small ones can be far off, and in four salts with nearly degenerate d orbitals Fe's Mössbauer splittings were mostly 1.6 to 3 times too large."}, "notes": ["The gradients are for atoms at rest. Vzz is the tensor's principal value of largest size. A coupling is the size of eQVzz/h, for the isotope's tabulated quadrupole moment Q (Stone, IAEA, INDC(NDS)-0833, 2021). A site's number counts its element's sites in the structure's order.", "The gradients are those of the magnetic state, whose order, uneven filling of the orbitals or slight distortion can give a site a gradient or an asymmetry that the structure's symmetry forbids. Where it makes a site's atoms differ, the largest is given. An NQR line leaves out the hyperfine field of that order, which would split it.", "The remaining notes are on the crystal's structure and ground state.", "In our tests on oxides, the gap in r²SCAN with a U missed measured ones by 0.5 eV on average, and was about as often too wide as too narrow.", "r²SCAN+U can choose the wrong magnetic order, or give one to a crystal that really has none."], "caution": "Some of these results are doubtful; see the notes after them.", "structure": {"cell": {"a": 9.603, "b": 12.275, "c": 3.01}, "sites": [["Fe", "2a", 0, 0, 0], ["Fe", "2d", 0, 0.5, 0.5], ["Fe", "4g", -0.0061, 0.2741, 0], ["Ga", "4h", 0.2409, 0.1165, 0.5], ["B", "4h", 0.2385, 0.8643, 0.5], ["O", "4g", 0.1105, 0.1416, 0], ["O", "4g", 0.1262, 0.5858, 0], ["O", "4h", 0.1188, 0.3633, 0.5], ["O", "4h", 0.1629, 0.9604, 0.5], ["O", "4h", 0.1681, 0.7662, 0.5]], "relaxed_in": "r²SCAN+U (U = 2.5 eV on Fe)", "starting_structure": "a calculated one from the Materials Project"}, "values": {"sites": {"Fe1": {"Vzz_1e21_V_per_m2": 12.8, "asymmetry": 0.09}, "Fe2": {"Vzz_1e21_V_per_m2": 14.2, "asymmetry": 0.22}, "Fe3": {"Vzz_1e21_V_per_m2": 12.1, "asymmetry": 0.12}, "Ga": {"Vzz_1e21_V_per_m2": -3.69, "asymmetry": 0.88, "Vzz_axis": "along c", "isotope": "69Ga", "quadrupole_coupling_size_MHz": 15.3, "highest_NQR_line_MHz": 8.56}, "B": {"Vzz_1e21_V_per_m2": 2.62, "asymmetry": 0.04, "isotope": "11B", "quadrupole_coupling_size_MHz": 2.57, "highest_NQR_line_MHz": 1.28}, "O1": {"Vzz_1e21_V_per_m2": 2.79, "asymmetry": 0.95, "isotope": "17O", "quadrupole_coupling_size_MHz": 1.72, "highest_NQR_line_MHz": 0.46}, "O2": {"Vzz_1e21_V_per_m2": 4.58, "asymmetry": 0.97, "isotope": "17O", "quadrupole_coupling_size_MHz": 2.84, "highest_NQR_line_MHz": 0.754}, "O3": {"Vzz_1e21_V_per_m2": 5.76, "asymmetry": 0.53, "isotope": "17O", "quadrupole_coupling_size_MHz": 3.57, "highest_NQR_line_MHz": 1.02}, "O4": {"Vzz_1e21_V_per_m2": 5.93, "asymmetry": 0.04, "isotope": "17O", "quadrupole_coupling_size_MHz": 3.67, "highest_NQR_line_MHz": 1.1}, "O5": {"Vzz_1e21_V_per_m2": 5.44, "asymmetry": 0.03, "isotope": "17O", "quadrupole_coupling_size_MHz": 3.36, "highest_NQR_line_MHz": 1.01}}}, "ground_state": {"method": "r²SCAN+U", "program": "dft", "energy_above_hull_meV_per_atom": 0, "magnetic_order": "ferrimagnetic", "kind_of_order_is_decided_in_this_method": false}, "notes_on_the_results": {"notes": ["By Löwdin's projections, Ga's p orbital along the axis of Vzz holds 0.43 electrons, and the two across it 0.45 each on average. These counts move charge from anions to cations, so they compare only between sites with like neighbours, and to about 0.03 electron. In our tests an imbalance of under 0.2 electron followed the gradient poorly.", "Where the asymmetry is near 1, Vzz's sign and axis say little.", "The remaining notes are on the crystal's structure and ground state.", "The lowest calculated mixture of competing phases rests on the fitted energy of Fe, with which that metal's compounds are usually off by 0.1 eV for each of its atoms, and seldom by over 0.3. Alloys and other metal-rich compounds of Fe are left out in r²SCAN+U, and one of them might lower the mixture.", "The magnetic order is undecided, since the lowest states are too close to rank with confidence.", "The gap depends on the order: in r²SCAN+U and on the same k-points, another state, with opposed spins and no net moment, has a gap that is 0.06 eV wider.", "The electrons with a U may settle in several states, and this is the lowest that a search found in this cell."]}, "run_times": {"this_property": ["r²SCAN+U single point with electric field gradients (36 atoms, 108 k-points, spin-polarised): 59 s on 16 vCPUs (AMD EPYC).", "r²SCAN+U single point (36 atoms, 108 k-points, spin-polarised): 85 s on 16 vCPUs (AMD EPYC).", "Together these used 38 vCPU-minutes."]}}